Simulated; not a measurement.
{"formula": "Ca3ScSe4", "space_group": "Cmmm", "property": "plasma frequency and Fermi velocity", "method": {"name": "r²SCAN", "program": "The DFT code and BoltzTraP2 26.3.1", "known_error": "In our tests on 28 metals, its plasma frequencies missed the measured ones by 13% in the median and were mostly too high, most of all in the magnets Fe and FeSn, at 1.7 and 2.6 times the measured."}, "notes": ["BoltzTraP2 interpolated the bands from 468 irreducible k-points. The sums over the Fermi surface are at 300 K, without spin–orbit coupling. The plasma frequency is Drude's, unscreened. All electrons are taken to have one mean free path λ, which isn't calculated. Correlations that make electrons heavier are left out.", "These are the figures of the magnetic order that is given, and can change much with that order."], "caution": "The crystal's structure or ground state is in some doubt; see the notes after the results.", "structure": {"cell": {"a": 8.23, "b": 11.589, "c": 4.082}, "sites": [["Ca", "2a", 0, 0, 0], ["Ca", "4f", 0.25, 0.25, 0.5], ["Sc", "2b", 0.5, 0, 0], ["Se", "4h", 0.263, 0, 0.5], ["Se", "4i", 0, 0.2576, 0]], "relaxed_in": "r²SCAN", "starting_structure": "a calculated one from the Alexandria database"}, "values": {"plasma_frequency_eV": 2.9, "rms_fermi_velocity_1e5_m_per_s": 5.08, "resistivity_times_mean_free_path_1e-16_ohm_m2": 30.1, "lowest_plasma_frequency_eV": 2.67, "highest_plasma_frequency_eV": 3.22, "resistivity_times_mean_free_path_along_best_axis_1e-16_ohm_m2": 24.4, "resistivity_times_mean_free_path_along_worst_axis_1e-16_ohm_m2": 34.1, "spin_polarisation_of_current_percent": 3}, "ground_state": {"method": "r²SCAN", "program": "dft", "energy_above_hull_meV_per_atom": 49, "magnetic_order": "ferromagnetic", "kind_of_order_is_decided_in_this_method": false}, "notes_on_the_results": {"notes": ["The plasma frequency is 3.22 eV along c, 2.77 along b and 2.67 along a, with a root mean square of 2.90.", "The resistivity times λ is 24.4 × 10⁻¹⁶ Ω m² along c, 33.8 along b and 34.1 along a, with a harmonic mean of 30.1.", "The mean plasma frequency is 2.08 eV for the majority spin and 2.01 eV for the minority spin, which add in squares. In these sums the two spins have 0.16 and 0.14 states per eV and atom, with root-mean-square velocities of 5.01 and 5.14 × 10⁵ m/s. With one relaxation time, the current's spin polarisation is 3%, in favour of the majority spin.", "The remaining notes are on the crystal's structure and ground state.", "The magnetic order is undecided, since the lowest states are too close to rank with confidence. DFT often gives a metal weak moments that the real one lacks, so this one's may not be real."]}, "run_times": {"this_property": ["r²SCAN single point with band energies, 5 runs (8 atoms, 432 k-points, spin-polarised): from 18 s (bands at 74 k-points) to 31 s (bands at 468 k-points) on 16 vCPUs (AMD EPYC), summing to 2.0 min.", "BoltzTraP2, band interpolation and Boltzmann transport, 3 runs (8 atoms, 5 bands): from 3 s (74 irreducible k-points) to 3 s (468 irreducible k-points) on 4 vCPUs (AMD EPYC), summing to 9 s.", "Together these used 33 vCPU-minutes."]}}